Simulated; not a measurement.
{"formula": "ScPtIn", "space_group": "Pnma", "property": "Bader charges", "method": {"name": "r²SCAN, with Bader's analysis of the density", "program": "our DFT code", "known_error": "In our tests on over 100 crystals, our DFT code's and VASP's mean charges of an element differed by 0.01 e in the median, and by about 0.3 e at most, in perchlorates, where our DFT code's match a calculation with all the electrons."}, "notes": ["A Bader charge is not an oxidation state: in a salt it's usually smaller, and in an alloy it also counts how the atoms share the space.", "Our own script averages the atoms' charges, and gives any maximum of the density on a bond between two like atoms of a non-metal or metalloid to those atoms.", "Electrons between the atoms, as in an electride, count as an atom's unless the density has a maximum there.", "The values leave out spin–orbit coupling."], "values": {"mean_charges_e": {"Sc": 1.63, "Pt": -1.87, "In": 0.24}, "mean_basin_volumes_Å3": {"Sc": 11.6, "Pt": 27.9, "In": 19.7}}, "structure": {"cell": {"a": 6.589, "b": 4.421, "c": 8.137}, "sites": [["Sc", "4c", 0.0265, 0.25, 0.1778], ["Pt", "4c", 0.2337, 0.25, 0.8857], ["In", "4c", 0.1543, 0.25, 0.5625]], "relaxed_in": "r²SCAN", "starting_structure": "a calculated one from the Alexandria database"}, "ground_state": {"method": "r²SCAN", "program": "our DFT code", "energy_above_hull_meV_per_atom": 36, "magnetic_order": "none"}, "notes_on_the_results": {"notes": ["The remaining notes are on the crystal's structure and ground state.", "The crystal lies 36 meV per atom above another structure of this formula, one from the Materials Project in space group P-62m."]}, "run_times": {"this_property": ["Our DFT code, r²SCAN single point with Bader charges (12 atoms, 400 k-points): 9 s on 16 vCPUs (AMD EPYC)."]}}